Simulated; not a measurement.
{"formula": "Hf3Pd4Bi4", "space_group": "I-42m", "property": "effective masses", "method": {"name": "r²SCAN without spin–orbit coupling or phonons, as the bare bands' conductivity masses, averaged over each edge's carriers at 300 K", "program": "The DFT code and BoltzTraP2 26.3.1", "known_error": "In our tests against HSE06 with spin–orbit coupling, r²SCAN's mean masses were 8% off for the electrons of 12 semiconductors and 13% off for the holes of nine, which were mostly too light."}, "notes": ["A carrier's mass is the harmonic mean over directions.", "The distance to the next band is the least at one k-point, among the states within 0.1 eV of the edge.", "Coordinates of k are in the reciprocal axes of the conventional cell.", "The remaining notes are on the crystal's structure and ground state.", "Without spin–orbit coupling, the gap in r²SCAN of a compound of Pb, Bi or Po can be far wider than the real one, as it is in PbTe and Bi₂Te₃."], "caution": "Some of these results are doubtful; see the notes after them.", "values": {"electron_mass_mₑ": 0.22, "electron_masses_by_direction_mₑ": {"in the ab plane": 0.16, "along c": 0.82}, "electron_density_of_states_mass_mₑ": 0.27, "effective_density_of_conduction_states_at_300_K_per_cm3": 3.4e+18, "conduction_bottom_at": "zone-boundary point k = (0, 0, 1)", "distance_to_the_next_conduction_band_eV": 0.38, "hole_mass_mₑ": 0.55, "hole_masses_by_direction_mₑ": {"in the ab plane": 0.43, "along c": 1.3}, "hole_density_of_states_mass_mₑ": 2.2, "effective_density_of_valence_states_at_300_K_per_cm3": 8.2e+19, "valence_top_at": "zone-boundary point k = (0.5, 0.5, 0)", "distance_to_the_next_valence_band_eV": 0.0}, "structure": {"cell": {"a": 6.47, "c": 12.633}, "sites": [["Hf", "2a", 0, 0, 0], ["Hf", "4d", 0, 0.5, 0.25], ["Pd", "8i", 0.2327, 0.2327, 0.1304], ["Bi", "4c", 0, 0.5, 0], ["Bi", "4e", 0, 0, 0.2689]], "relaxed_in": "r²SCAN", "starting_structure": "a calculated one from the Open Quantum Materials Database"}, "ground_state": {"method": "r²SCAN", "program": "dft", "energy_above_hull_meV_per_atom": 0, "magnetic_order": "none"}, "notes_on_the_results": {"notes": ["HSE06 puts the valence top at Γ, so the holes' masses may differ from these."]}, "run_times": {"this_property": ["r²SCAN single point with band energies (11 atoms, 5×5×5 k-mesh, bands at 27 k-points): 27 s on 4 vCPUs (AMD EPYC).", "r²SCAN single point with band energies, 5 runs (11 atoms, 5×5×5 k-mesh): from 25 s (bands at 163 k-points) to 46 s (bands at 320 k-points) on 16 vCPUs (AMD EPYC), summing to 3.2 min.", "BoltzTraP2, band interpolation and Boltzmann transport (11 atoms, 6 bands, 652 irreducible k-points): 11 s on 4 vCPUs (AMD EPYC).", "Together these used 53 vCPU-minutes."]}}